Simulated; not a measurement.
{"fragment": "SiCl2CH3", "formula": "SiCH3Cl2", "face": "TaSi₂(10-12)", "about": "Part of a network of reactions for the thermal atomic layer deposition of TaSi2 on itself. The slab was cut from the crystal at rev-vdW-DF2's lattice (a = 4.800, c = 6.586 Å), and is 7.6 Å thick, with its lowest 52% of atoms held and Si outermost. In rev-vdW-DF2 it had the lowest surface energy of 24 endings of 6 low-index faces that aren't polar, each in its smallest cell, at chemical potentials midway between those of the film's equilibria with its two neighbouring solids. In rev-vdW-DF2's tests of this slab with Cl, CO and an adatom, a finer k-mesh than the energies' moved an energy of adsorption by up to 0.009 eV (0.6%), a wider cell (where the site was the same) by 0.01 eV (0.7%), and more held layers by 0.06 eV (3.8%), where the percentages are of those energies' mean size.", "method": "Plane-wave PAW DFT. rev-vdW-DF2 made the structures and vibrations, from starts that learned potentials proposed, and r²SCAN+rVV10, optB88-vdW and RPBE are single points on those structures. optB88-vdW is close kin to rev-vdW-DF2, so their agreement shows little, and RPBE has no dispersion, so it binds large fragments too weakly. A star marks what is adsorbed. Each fragment is alone in its cell on a clean face, where a film that grows is crowded and rough. Energies are electronic, with no zero-point energy unless they say so. The slab is Ta27Si60, with its lowest 45 atoms held, in a cell of 1.53 nm² by 25 Å, with a dipole correction. Its k-mesh is 2×2 shifted for structures and 3×3 shifted for energies, which are extrapolated from a Gaussian smearing of 0.2 eV. Each energy had a search for lower electronic states. rev-vdW-DF2's also tested for a magnet, and the other methods have spin only where it found one. Free molecules and solids were relaxed in rev-vdW-DF2 too, in cells and meshes of their own, and each method has one cutoff for them and the slab. Atoms count as bonded within 1.22 times the sum of their covalent radii plus 0.1 Å, and hollows of different stacking aren't told apart. Wavenumbers are with the slab held still, so by the reduced mass the stretch of a bond to one of its atoms is too low, by up to about half where that atom is much the lighter.", "search": "The learned potential PET-MAD relaxed 112 starts, which were made by docking it at random sites. It then tried 64 changes to the lowest. Another learned potential relaxed 144 more starts. DFT relaxed 5 of the proposed structures.", "known_errors": ["Against 9 binding energies of H, O and small molecules on Ru, Rh and Ir, derived from measurements, the mean absolute error was 0.33 eV (29% of the mean size) in rev-vdW-DF2, 0.49 (43%) in r²SCAN+rVV10, 0.33 (29%) in optB88-vdW and 0.29 (25%) in RPBE. In rev-vdW-DF2, all of them were too strong. RPBE's error is mostly that of NH₃ and two alkanes, which it binds too weakly or not at all. In rev-vdW-DF2, 7 differences between them of over 0.2 eV (0.61 on average) were 25% off, and 100% had the right sign. So rev-vdW-DF2 missed our pass mark (0.2 eV and 25%, with differences under 50% off and 85% right in sign). Trends between faces are barely tested. No measured case had a halogen, a precursor or a large ligand, or was on Mo or a compound.", "A random 75 early fragments were searched again, about three times as hard and from another seed. In rev-vdW-DF2 that found a state over 0.1 eV lower (3% of a mean formation energy) in 6 of them, by at most 0.8 eV. The larger ones among them had had about 50 to 65 starts on PET-MAD, where later ones have 112."], "first_starts_that_became_something_else_on_PET-MAD": {"SiClCH3* + Cl*": 8}, "formation_energy_eV": {"reaction": "CH4(g) + SiH4(g) + 2 HCl(g) → SiCl2CH3* + 3.5 H2(g)", "rev-vdW-DF2": -2.27, "r²SCAN+rVV10": -2.3, "optB88-vdW": -2.34, "RPBE": -1.13, "range": "1.21 eV, 60% of their mean size (0.07 eV without RPBE)", "signs": "agree"}, "in_rev-vdW-DF2": {"bonded": "Si to 1 Ta", "bonds_to_the_slab_Å": {"Si5–Ta(s)": [2.67]}, "own_bonds_Å": {"C1–H2": 1.1, "C1–H3": 1.1, "C1–H4": 1.1, "C1–Si5": 1.88, "Si5–Cl6": 2.14, "Si5–Cl7": 2.13}, "bader_charge_e": -0.36, "bader_charges_e": {"C1": -0.7, "H2": 0.02, "H3": 0.03, "H4": 0.01, "Si5": 1.78, "Cl6": -0.75, "Cl7": -0.75}, "work_function_eV": {"clean": 4.94, "with_it": 5.23}, "d_band_centre_of_the_bonded_atoms_when_clean_eV": 0.62, "largest_move_of_a_slab_atom_Å": 0.1, "wavenumbers_cm-1": "24 32 42 105 110 146 167 176 201 272 420 442 677 768 772 1223 1392 1393 2936 3018 3029", "poses_and_their_eV_above_it_on_the_structures_mesh": [["Si to 1 Ta", 0.0], ["Si to 1 Ta", 0.04], ["Si to 1 Ta; Cl to 1 Ta", 0.12], ["Si to 1 Ta; Cl to 1 Ta", 0.21]], "structure_Å": "C1 0.00 0.00 2.95; H2 0.13 1.07 2.74; H3 0.20 -0.18 4.02; H4 -1.04 -0.28 2.73; Si5 1.18 -1.02 1.91; Cl6 0.92 -3.01 2.66; Cl7 3.09 -0.51 2.70; Ta(s) 1.12 -0.89 -0.75"}, "run_times": ["a search for a fragment's poses with the learned potential PET-MAD (94 atoms): 879 s on 16 vCPUs (Intel Xeon).", "relaxations with a learned potential, and not DFT (94 atoms): 24 s on one shared H100.", "rev-vdW-DF2 relaxation of a slab, 6 runs (87 to 94 atoms): 36 to 427 s each on 16 vCPUs (AMD EPYC, Intel Xeon).", "rev-vdW-DF2 single point on a slab, with a search for lower electronic states, 3 runs (87 to 94 atoms): 24 to 328 s each on 16 vCPUs (AMD EPYC).", "r²SCAN+rVV10 single point on a slab, with a search for lower electronic states, 2 runs (87 to 94 atoms): 135 to 244 s each on 16 vCPUs (AMD EPYC).", "optB88-vdW single point on a slab, with a search for lower electronic states, 2 runs (87 to 94 atoms): 43 to 63 s each on 16 vCPUs (AMD EPYC).", "RPBE single point on a slab, with a search for lower electronic states, 2 runs (87 to 94 atoms): 48 to 87 s each on 16 vCPUs (AMD EPYC, Intel Xeon).", "rev-vdW-DF2 force constants of an adsorbate by finite differences in the DFT code, 2 runs (94 atoms): 440 to 457 s each on 16 vCPUs (AMD EPYC)."]}